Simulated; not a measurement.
{"formula": "ZrNbFe", "space_group": "Amm2", "property": "magnetic ground state among collinear orders", "method": {"name": "r²SCAN", "program": "dft", "known_error": "On metals of V to Ni other than oxides and halides in our tests, it told rightly whether a magnet has a net moment or is an antiferromagnet in 82 of 96, made strong magnets' net moments 14% too large on average, and gave moments to 13 of 22 that have no magnetic order. Its competing phases and elements may have used any of our builds. Put on one zero, their energies agreed within 0.13 meV per atom in nine of ten, but about one magnetic run in fifty ended in another state."}, "notes": ["The moments are spins alone, and a site's is that within a sphere whose radius is about 0.4 of its atom's shortest bond.", "A label such as Zr1 counts that element's sites, in the structure's order.", "r²SCAN puts the magnetic metals Cr, Fe and Co too low in energy beside many of their compounds, so one that has been made can seem unstable, most of all where that element is among its competing phases.", "Plain r²SCAN's moments in the antiferromagnetic metals that we tested were about right where the measured ones are large, but 1 to 2 μB too high where those are about 2 μB or less. Plain r²SCAN also gives moments, small or large, to many metals that have no magnetic order."], "caution": "Some of these results are doubtful; see the notes after them.", "structure": {"cell": {"a": 8.633, "b": 5.361, "c": 9.103}, "sites": [["Zr", "4c", 0.1977, 0, 0], ["Zr", "4c", 0.3231, 0, 0.3321], ["Nb", "4c", 0.2608, 0, 0.6606], ["Nb", "4d", 0, 0.2411, 0.2592], ["Fe", "2a", 0, 0, 0.5054], ["Fe", "2b", 0.5, 0, 0.8408], ["Fe", "4e", 0.5, 0.2383, 0.0801]], "relaxed_in": "r²SCAN", "starting_structure": "a guess, made by putting other elements into another crystal's structure, and relaxing or resizing it with learned potentials"}, "values": {"magnetic_order": "antiferromagnetic", "kind_of_order_is_decided_in_this_method": false, "net_moment_μB_per_formula_unit": 0.0, "site_moments_μB": {"Zr1": [0.27, -0.27, 0.07, -0.07], "Zr2": [0.45, -0.45, 0.35, -0.35], "Nb1": [0.37, -0.37, 0.23, -0.23], "Nb2": [0.13, -0.13], "Fe1": [1.98, -1.98], "Fe2": [2.55, -2.55], "Fe3": [2.51, -2.51]}, "list_of_orders": [{"order": "the ground state's order (spins opposed in none of the Fe2–Fe3 pairs at 2.53 Å, none at 2.76 Å and half of the Fe1–Fe3 pairs at 4.59 Å)", "energy_meV_per_magnetic_atom": -4.6}, {"order": "parallel spins", "energy_meV_per_magnetic_atom": 0}, {"order": "spins opposed in none of the Fe2–Fe3 pairs at 2.53 Å, none at 2.76 Å and all of the Fe1–Fe3 pairs at 4.59 Å", "energy_meV_per_magnetic_atom": 0.0}, {"order": "spins opposed in all of the Fe2–Fe3 pairs at 2.53 Å, none at 2.76 Å and all of the Fe1–Fe3 pairs at 4.59 Å", "energy_meV_per_magnetic_atom": 19.0}]}, "ground_state": {"method": "r²SCAN", "program": "dft", "energy_above_hull_meV_per_atom": 89}, "notes_on_the_results": {"notes": ["By their coarse meshes of k-points, the list's energies can be several meV off.", "The magnetic order is undecided, since the lowest states are too close to rank with confidence. One of them has a net moment of 0.9 μB per formula unit, and the values are for another. Spins are parallel out to 4.55 Å, and opposed in half of the Fe1–Fe3 pairs at 4.59 Å and in none of the Fe2–Fe3 pairs at 4.62 Å. The spins form (100) layers 4.3 Å apart, two up and two down.", "This is the lowest state found from 27 collinear starts. The list's distances and energies, per Fe, are from rougher runs with fewer k-points, on the structure relaxed from parallel spins. With the two compared states relaxed and with the full k-points, this state lies 6.1 meV per Fe below parallel spins. The list leaves out further states, from +30 up.", "In its magnetic order, a distortion shifts atoms by up to 0.01 Å, which is averaged out in the structure that is given."]}}